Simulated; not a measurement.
{"formula": "HfZrO4", "space_group": "P-1", "property": "Seebeck coefficient against doping and temperature", "of": {"carriers": "electrons"}, "method": {"name": "Boltzmann equation at a constant relaxation time, on HSE06's bands with spin–orbit coupling, as our own script fitted them to its levels and r²SCAN's", "program": "The DFT code and BoltzTraP2 26.3.1"}, "notes": ["BoltzTraP2 interpolated the bands from 398 k-points that symmetry leaves distinct, and misses further points near the edges by about 1 meV.", "Each mass is that of one parabolic band with as many electrons and the same conductivity or Seebeck coefficient.", "The values without an axis are for grains of all orientations side by side. In so low a symmetry the axes are the conductivity's principal ones, which are found anew at each doping and temperature.", "While one sign of carrier conducts, the coefficient depends on how the relaxation time changes with energy, and not on its length. The second set of values has scattering in proportion to the density of states, which in doped crystals missed measurements by more, nearly always falling short, and sometimes had the wrong sign.", "Doping only moves the Fermi level in the static crystal's bands, which is crude at 10²¹ per cm³. Phonon drag and polarons are left out, and whether the crystal can be so doped or so heated isn't calculated.", "The remaining notes are on the crystal's structure and ground state.", "The gap in r²SCAN is typically 20 to 30% too narrow, by our tests."], "caution": "Some of these results are doubtful; see the notes after them.", "values": {"net_doping_per_cm3": [1e+18, 1e+19, 1e+20, 1e+21], "seebeck_coefficient_microvolt_per_K": {"300 K": [-581, -383, -195, -63], "600 K": [-676, -478, -284, -116], "900 K": [-732, -534, -337, -156]}, "seebeck_coefficient_with_scattering_by_density_of_states_microvolt_per_K": {"300 K": [-526, -330, -147, -29], "600 K": [-617, -419, -226, -67], "900 K": [-670, -472, -276, -100]}, "seebeck_coefficient_by_axis_microvolt_per_K": {"best conducting": {"300 K": [-584, -386, -198, -65], "600 K": [-680, -482, -287, -119], "900 K": [-735, -537, -341, -159]}, "second": {"300 K": [-572, -374, -186, -56], "600 K": [-662, -464, -270, -106], "900 K": [-716, -518, -321, -141]}, "third": {"300 K": [-604, -406, -218, -76], "600 K": [-705, -507, -311, -130], "900 K": [-760, -562, -365, -178]}}, "conductivity_over_relaxation_time_1e18_per_ohm_m_s": {"300 K": [0.018, 0.18, 1.7, 15], "600 K": [0.016, 0.16, 1.6, 14], "900 K": [0.014, 0.14, 1.4, 13]}, "conductivity_over_relaxation_time_by_axis_1e18_per_ohm_m_s": {"best conducting": {"300 K": [0.027, 0.27, 2.6, 24], "600 K": [0.025, 0.25, 2.5, 22], "900 K": [0.023, 0.23, 2.2, 21]}, "second": {"300 K": [0.021, 0.21, 2.0, 15], "600 K": [0.017, 0.17, 1.7, 14], "900 K": [0.015, 0.15, 1.4, 12]}, "third": {"300 K": [0.005, 0.05, 0.52, 6.1], "600 K": [0.0056, 0.056, 0.57, 5.9], "900 K": [0.0057, 0.057, 0.58, 5.7]}}, "fermi_level_above_the_conduction_band_bottom_eV": {"300 K": [-0.11, -0.05, 0.02, 0.16], "600 K": [-0.28, -0.16, -0.03, 0.14], "900 K": [-0.47, -0.29, -0.11, 0.11]}, "conductivity_mass_in_electron_masses": {"300 K": [1.6, 1.6, 1.6, 1.9], "600 K": [1.8, 1.8, 1.8, 2.0], "900 K": [2.0, 2.0, 2.0, 2.2]}, "seebeck_mass_in_electron_masses": {"300 K": [2.0, 2.0, 2.0, 2.2], "600 K": [2.1, 2.1, 2.1, 2.2], "900 K": [2.1, 2.1, 2.1, 2.2]}, "highest_power_factor_over_relaxation_time_1e10_W_per_m_K2_s": {"300 K": 7.2, "600 K": 19, "900 K": 31}, "doping_at_that_power_factor_per_cm3": {"300 K": 3e+20, "600 K": 7e+20, "900 K": 1e+21}, "seebeck_coefficient_at_that_power_factor_microvolt_per_K": {"300 K": -129, "600 K": -140, "900 K": -156}, "gap_of_these_bands_eV": 5.38}, "structure": {"cell": {"a": 5.134, "b": 5.204, "c": 5.313, "alpha": 89.89, "beta": 80.57, "gamma": 89.85}, "sites": [["Hf", "2i", 0.223, 0.4588, 0.2084], ["Zr", "2i", 0.2246, 0.0427, 0.7095], ["O", "2i", 0.0505, 0.7553, 0.9783], ["O", "2i", 0.052, 0.7404, 0.4781], ["O", "2i", 0.429, 0.1673, 0.3436], ["O", "2i", 0.4319, 0.3343, 0.8448]], "relaxed_in": "r²SCAN", "starting_structure": "an ordered model of a disordered alloy, made by putting other elements into a structure from the Materials Project or the Crystallography Open Database and relaxing it with the learned potential PET-OMat"}, "ground_state": {"method": "r²SCAN", "program": "dft", "energy_above_hull_meV_per_atom": 0, "magnetic_order": "none"}, "notes_on_the_results": {"notes": ["The bands are r²SCAN's, corrected by a fit to HSE06's own levels at 49 k-points. Near the edges the fit misses a point that is left out of it by about 1 meV, on average.", "The bands have a gap of 5.38 eV, against a gap of 4.31 eV in r²SCAN with spin–orbit coupling.", "Within 0.3 eV of their bottom, the conduction bands have minima at the zone-boundary point k = (0.5, 0, 0) (one valley). Here k is in the reciprocal axes of the conventional cell. Valleys with a barrier of under 15 meV between them count as one.", "The highest power factor is sought among the dopings of 10¹⁷ to 10²¹ per cm³ that give the coefficient the carriers' own sign, and leave the Fermi level within 0.5 eV of the gap. At 900 K it is still rising at one of those limits."], "on_the_method": {"known_error": "In our only tests with gaps over 1 eV in r²SCAN, on three oxides and TiCoSb, whose gaps reach 2.2 eV, it fell short of all 14 measured coefficients, typically by a third."}}, "run_times": {"this_property": ["r²SCAN+SOC single point with band energies, 6 runs (12 atoms, 72 k-points): from 13 s (bands at 70 k-points) to 25 s (bands at 102 k-points) on 16 vCPUs (AMD EPYC), summing to 1.9 min.", "Gaussian-process model of a hybrid's correction to the bands, 3 runs: 2 s each on 4 vCPUs (AMD EPYC), summing to 6 s.", "HSE06+SOC single point with band energies, 2 runs (12 atoms, 36 k-points, light settings): 78 s (bands at 12 k-points) and 96 s (bands at 18 k-points) on 16 vCPUs (AMD EPYC).", "BoltzTraP2, band interpolation and Boltzmann transport (12 atoms, 11 bands, 398 irreducible k-points): 6 s on 4 vCPUs (AMD EPYC).", "BoltzTraP2, band interpolation and search for valleys (12 atoms, 11 bands, 398 irreducible k-points): 3 s on 4 vCPUs (AMD EPYC).", "Together these used 78 vCPU-minutes."]}}